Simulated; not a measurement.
{"formula": "YGaO3", "space_group": "Pnma", "property": "point defect", "of": {"defect": "Mg on Ga's site"}, "method": {"name": "r²SCAN supercell at one k-point, searched from several starting structures in PBEsol, relaxed in VASP, given its energies by single points in our DFT code, corrected for its size, and set against HSE06's band edges", "program": "VASP 6.6.1 for the supercells' structures, with our DFT code for their energies, our DFT code for the band edges and the permittivity, and pydefect 0.10.1 for the correction", "known_error": "Twenty-four acceptors' levels were 0.26 eV from measured ones on average, and mostly too deep, and localised holes were up to 0.8 eV too deep; formation energies were 0.5 eV off for Schottky and Frenkel pairs, nearly all in halides, and a like calculation of neutral oxygen vacancies was 0.8 eV off. All those tests but the oxygen vacancies' had VASP's energies for the supercells, and not our DFT code's. The cells weren't relaxed again in our DFT code, which would usually change the energies only slightly. A capture's relaxation and emission peak are more sensitive to that."}, "notes": ["Charges from +3 to −1 were calculated, in a supercell of 80 atoms whose images lie 10.5 Å apart. There, at one mean-value k-point, away from Γ, VASP relaxed twelve defect structures with PBEsol, and then, with r²SCAN, the best at each charge that the defect held. A relaxation stops, often at its first step in the second functional, once it is predicted to gain under 4 meV more in the first or 8 meV in the second, and that gain is counted. One that runs out of steps may have up to 50 meV left. The size correction (after Kumagai and Oba) uses a static permittivity of 17.5 to 19.9 by axis.", "This Mg has no valence electron left to give once the defect's charge is −1, so at +1 the further holes are on the host's atoms, some of which may have formed a new bond. Only the nearest neighbours are listed, so longer bonds may be left out. HSE06 often makes so wide a gap too narrow, by a few tenths of an eV or, in the widest, by over 2 eV, so levels may lie further from one edge or both than is given, and one just inside the true gap may be missed. The edges' error also passes into the formation energies of charged states, and of those with a shallow or localised carrier.", "The remaining notes are on the crystal's structure and ground state.", "The gap in r²SCAN is typically 20 to 30% too narrow, by our tests."], "caution": "Some of these results are doubtful; see the notes after them.", "values": {"host_band_gap_eV": 5.82, "stable_charges": null, "transition_levels": [{"charges": "+1/0", "above_valence_band_eV": null, "below_conduction_band_eV": null}, {"charges": "0/-1", "above_valence_band_eV": null, "below_conduction_band_eV": null}], "formation_energy_with_fermi_level_at_valence_band_top_eV": {"+1": null, "0": 1.65, "-1": 2.51}, "formation_energy_with_fermi_level_in_mid_gap_eV": -0.4, "growth_for_these_energies": {"favours_the_defect": "most", "chemical_potentials_from_elements_at_0_K_eV": {"Mg": -4.85, "Ga": -3.82}, "in_equilibrium_with": ["the phases into which the crystal would decompose, in its place", "O₂ gas at 1000 K and 1 bar", "solid Y₂O₃ from the Materials Project", "solid MgO from the Materials Project"]}, "unpaired_electrons": {"+1": null, "0": 1, "-1": 0}, "capture_of_a_carrier": {"charge_before": 0, "captures": "electron", "zero_phonon_line_eV": 4.96, "relaxation_energy_eV": 1.1, "mean_phonon_energy_meV": 55, "huang_rhys_factor": 19.8, "classical_barrier_to_nonradiative_capture_eV": 3.4, "emission_peak_if_radiative_eV": 3.86, "emission_width_at_300_K_eV": 0.65}}, "structure": {"cell": {"a": 5.536, "b": 7.545, "c": 5.256}, "sites": [["Y", "4c", 0.0671, 0.25, 0.4821], ["Ga", "4a", 0, 0, 0], ["O", "4c", 0.4651, 0.25, 0.6057], ["O", "8d", 0.197, 0.5543, 0.6952]], "relaxed_in": "r²SCAN", "starting_structure": "a calculated one from the Materials Cloud three-dimensional crystals database, as copied in the data set Massive Atomic Diversity"}, "ground_state": {"method": "r²SCAN", "program": "our DFT code", "energy_above_hull_meV_per_atom": 31, "magnetic_order": "none"}, "notes_on_the_results": {"notes": ["Aligned by the mean electrostatic potential, HSE06's valence-band top lies 0.78 eV below r²SCAN's, and its conduction-band bottom 0.24 eV above r²SCAN's, whose gap is 4.80 eV with the supercell's settings. Unless it is said below, a deep level stays put while those edges move, so its depth changes by that edge's shift.", "The formation energies and levels are from single points in our DFT code with r²SCAN, at the same k-point, on the structures that VASP relaxed: the perfect cell's and the defect's at charges of +1, 0 and −1, and also as the trapped hole distorts it. The elements' energies are our DFT code's too, as the chemical potentials are. The structures, the spins, the orbitals that decide which states count and the relaxation that follows a capture are VASP's. So are r²SCAN's own gap and band edges above, and the energy by which the perfect crystal traps a carrier, which therefore compares only roughly with the energies here.", "The level (+1/0) isn't settled, since if the localised hole comes out too deep, it comes out too near the valence band. At the level (0/−1) the hole is localised on a pair of O that were 2.76 Å apart. Its energy is taken from the orbital that it empties, in the distorted cell with that orbital filled, since r²SCAN would spread it out, and moves with the valence-band top from r²SCAN to HSE06.", "At a charge of −1, it has 6 O at 2.02 to 2.06 Å, where Ga had 6 O at 1.98 to 2.01 Å. At a charge of +1, it has 6 O at 1.94 to 2.09 Å, where Ga had 6 O at 1.98 to 2.01 Å, and one O atom has moved 0.9 Å off its site. At a charge of 0 the defect has the localised hole. It is shared by two O, which close from 2.76 to 2.50 Å and hold 50% and 27% of its orbital.", "These energies put the crystal 31 meV per atom above its competing phases of other formulas, so it is taken as level with them, which narrows the chemical potentials' range or fixes them.", "At a charge of 0 the defect can capture an electron from the conduction-band bottom, which frees 4.96 eV. The atoms then move, by 2.4 amu^½ Å in mass-weighted distance, and give 1.10 eV to phonons, so the emission peaks at 3.86 eV. Of that relaxation, 0.36 eV is the correction for the cell's size, mostly for the ions' polarisation beyond it. The motion and its forces are only those within the cell. By the forces that set off that motion, the phonons' mean energy is 55 meV, and so the Huang–Rhys factor is 20. That makes the band 0.58 eV wide at half its height in the cold, and 0.65 eV at 300 K. The two states' parabolas cross 3.4 eV up, which is the classical barrier to capture without light. Any error in HSE06's gap passes into these energies. Stiff modes rule the phonons' mean energy, so the Huang–Rhys factor is a lower bound. In our tests in GaN, this method's emission peaks were 0.15 to 0.9 eV too low.", "By this method a hole also traps itself in the perfect crystal, by 0.55 eV, so no more than the rest of its depth binds it to the defect.", "O₂ is taken as no richer than at 1000 K and 1 bar, and all else is at 0 K. With the Fermi level less than 3.31 eV below the conduction-band bottom its energy is below zero, so it would form until it had pushed the Fermi level back.", "With two or more holes, this defect may have a lower structure than the search found, since two O atoms can then bond, and not every pair was tried. So the values that this is likeliest to change aren't given, and the others are for the structures that were found."]}, "run_times": {"this_property": ["Our DFT code, r²SCAN single point, 6 runs: from 10 s (20 atoms, 54 k-points) to 37 s (80 atoms, 1 k-point, spin-polarised) on 4 vCPUs, summing to 2.1 min.", "Our DFT code, HSE06 single point with band energies (20 atoms, 24 k-points, bands at 2 k-points): 43 s on 16 vCPUs (AMD EPYC).", "Our DFT code, r²SCAN single point with band energies, 2 runs (20 atoms, 96 k-points): 16 s (bands at 4 k-points) and 23 s (bands at 14 k-points) on 4 vCPUs.", "Our DFT code, r²SCAN DFPT Γ-point phonons, permittivity and Born charges with their ground state (20 atoms, 54 k-points, further k-points of its own for the field's response): 30 s on 16 vCPUs (AMD EPYC).", "pydefect, finite-size charge corrections, 19 runs: 2 to 4 s each on 4 vCPUs (AMD EPYC), summing to 52 s.", "Its runs, timed or not, include those on the perfect crystal, and any on an element, but not those behind its hull of competing phases."]}}